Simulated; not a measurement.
{"formula": "TmPdGa2", "space_group": "Cmcm", "property": "electric field gradients and quadrupole couplings", "method": {"name": "r²SCAN", "program": "our DFT code", "known_error": "In our tests on 74 crystals, 83 quadrupole couplings of various elements lay typically 10% from the measured ones, and within 25% four times in five, though small ones can be far off."}, "notes": ["The gradients are for atoms at rest. Vzz is the tensor's principal value of largest size. A coupling is the size of eQVzz/h, for the isotope's tabulated quadrupole moment Q (Stone, IAEA, INDC(NDS)-0833, 2021).", "The gradient at Pd is what is left of large parts that cancel. In our repeats of gradients over 0.3 × 10²¹ V/m² that passed our other checks, our DFT code's and VASP's sizes differed by over a quarter at 3 of 36 sites of Pd and 12 of 55 of Pt.", "In our tests on five metals of lanthanides with 4f in the core, each relaxed in both codes, our DFT code's and VASP's gradients at atoms other than the lanthanide and Pt differed by up to a quarter, and small ones and their asymmetries by more.", "Any hyperfine field from the 4f moments of Tm is left out.", "The remaining notes are on the crystal's structure and ground state.", "Tm is calculated as trivalent, with its 4f electrons held in the core, so their moment and levels are left out. Its PAW file is pslibrary's, regenerated with an added f projector that was set by agreement with VASP."], "caution": "Some of these results are doubtful; see the notes after them.", "values": {"sites": {"Tm": {"Vzz_1e21_V_per_m2": null}, "Pd": {"Vzz_1e21_V_per_m2": 3.8, "asymmetry": 0.99, "isotope": "105Pd", "quadrupole_coupling_size_MHz": 60.6, "highest_NQR_line_MHz": 16.1}, "Ga": {"Vzz_1e21_V_per_m2": 3.85, "asymmetry": 0.25, "Vzz_axis": "at 82° to its shortest bond (to Ga)", "isotope": "69Ga", "quadrupole_coupling_size_MHz": 15.9, "highest_NQR_line_MHz": 8.03}}}, "structure": {"cell": {"a": 4.36, "b": 9.983, "c": 6.539}, "sites": [["Tm", "4c", 0, 0.0874, 0.25], ["Pd", "4c", 0, 0.7987, 0.25], ["Ga", "8f", 0, 0.3726, 0.0535]], "relaxed_in": "r²SCAN", "starting_structure": "a measured one from the Crystallography Open Database"}, "ground_state": {"method": "r²SCAN", "program": "our DFT code", "energy_above_hull_meV_per_atom": 0, "magnetic_order_without_4f_moments": "none"}, "notes_on_the_results": {"notes": ["In 10²¹ V/m², Vzz comes out as +7.56 (asymmetry 0.95) at Tm. That isn't given as a value, since the 4f electrons are frozen as a round shell, which leaves out their own gradient.", "By Löwdin's projections, Ga's p orbital along the axis of Vzz holds 0.72 electrons, and the two across it 0.82 each on average. These counts move charge from anions to cations, so they compare only between sites with like neighbours, and to about 0.03 electron. In our tests an imbalance of under 0.2 electron followed the gradient poorly.", "At Pd, a coarser mesh of k-points may change the gradient by up to a quarter, or by 0.04 × 10²¹ V/m² where it is small.", "Where the asymmetry is near 1, Vzz's sign and axis say little."]}, "run_times": {"this_property": ["Our DFT code, r²SCAN single point with electric field gradients, 2 runs (8 atoms): 13 s (1,350 k-points) and 21 s (3,000 k-points) on 16 vCPUs (AMD EPYC).", "Our DFT code, r²SCAN single point (8 atoms, 600 k-points): 30 s on 4 vCPUs (AMD EPYC).", "Together these used 11 vCPU-minutes."]}}